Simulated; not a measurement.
{"formula": "YbB2", "space_group": "P6/mmm", "property": "altermagnetism and spin splitting", "method": {"name": "r²SCAN", "program": "dft", "known_error": "Its classing of a given order agreed with a second analysis for all 137 antiferromagnets in our tests, so it is as sure as the calculated order and structure."}, "notes": ["The values leave out spin–orbit coupling.", "The remaining notes are on the crystal's structure and ground state.", "r²SCAN binds trivalent Yb too weakly, by about 0.6 eV for each Yb atom beyond its usual error, and divalent YbCl₂ by 0.4, in our tests against measurement. It also puts Yb's filled 4f levels too high, which narrows the gap of a compound of divalent Yb or closes it."], "caution": "The crystal's structure or ground state is in some doubt; see the notes after the results.", "values": {"is_altermagnet": false, "largest_spin_moment_within_a_sphere_μB": 0.39}, "structure": {"cell": {"a": 3.237, "c": 3.822}, "sites": [["Yb", "1a", 0, 0, 0], ["B", "2d", "1/3", "2/3", 0.5]], "relaxed_in": "r²SCAN", "starting_structure": "a measured one from the Crystallography Open Database"}, "ground_state": {"method": "r²SCAN", "program": "dft", "energy_above_hull_meV_per_atom": 16, "magnetic_order": "antiferromagnetic", "kind_of_order_is_decided_in_this_method": false}, "notes_on_the_results": {"notes": ["In the calculated order, spins are opposed in 2/3 of the Yb–Yb pairs at 3.24 Å and in none at 3.82 Å. The real crystal's pattern can be another.", "It isn't an altermagnet, since a translation takes one spin's atoms to the other's, which makes the two spins' bands the same at every k-point. None of the orders that were searched is one.", "The remaining notes are on the crystal's structure and ground state.", "The magnetic order is undecided, since the lowest states are too close to rank with confidence. DFT often gives a metal weak moments that the real one lacks, so this one's may not be real.", "Spin–orbit coupling takes the ground state's density of states at the Fermi level from 1.57 to 2.02 per eV per atom. So large a change may come from a sharp peak, and is then unreliable.", "Spin–orbit coupling takes the ground state's largest spin moment from 0.38 to 0.20 μB."]}}